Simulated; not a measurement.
{"formula": "SnBiAs", "space_group": "C2/m", "property": "orbital make-up of the electronic states", "method": {"name": "r²SCAN+rVV10, with Löwdin's projections of the states", "program": "our DFT code", "known_error": "In our tests on 61 crystals, our DFT code and VASP agreed within 0.05 eV on a centre and 1 point on a share nine times in ten, but another choice of orbitals often changes a share by 10 to 60% of itself, and typically moves a centre by 0.1 eV, or by 0.3 for an early metal's d and 0.7 for a metal's p."}, "notes": ["Our DFT code projects the states on free atoms' orbitals, made orthogonal by Löwdin's method, and our own script averages over energy, so counts and shares are approximate.", "A shell's centre is the mean energy of the middle 80% of its filled states, over all its element's atoms, and its marks are the means around their 10% and 90% points. Its count includes its share of the bonds, so a formally empty shell has one too.", "Energies are from the Fermi level, and states are counted down to −17 eV. A shell may have gaps between its marks, so its centre is a mean and needn't be a level. Weight in a distant band can pull a mark far out, and the centre too.", "Densities of states are of both spins, and are converged to about 5%, except beside narrow peaks and in dips. Those at the Fermi level are averaged over about 0.1 eV, so beside a steep edge they take in its tail.", "The rest of the states lies in shells that aren't named, such as most elements' outer s, or in no orbital, as between the atoms.", "These states are calculated without spin–orbit coupling, which would split Bi 6p and Sn 5p."], "values": {"filled_shells": {"Sn 5s": {"electrons_per_atom": 1.5, "centre_eV": -6.86, "lower_mark_eV": -11.3, "upper_mark_eV": -2.2}, "Sn 5p": {"electrons_per_atom": 2.3, "centre_eV": null, "lower_mark_eV": null, "upper_mark_eV": -0.8}, "Bi 6s": {"electrons_per_atom": 1.9, "centre_eV": -10.56, "lower_mark_eV": -12.7, "upper_mark_eV": -6.0}, "Bi 6p": {"electrons_per_atom": 2.9, "centre_eV": -2.44, "lower_mark_eV": -7.3, "upper_mark_eV": -0.5}, "As 4s": {"electrons_per_atom": 1.7, "centre_eV": -10.47, "lower_mark_eV": -12.1, "upper_mark_eV": -4.9}, "As 4p": {"electrons_per_atom": 3.5, "centre_eV": -2.7, "lower_mark_eV": -6.6, "upper_mark_eV": -0.7}}, "states_at_the_fermi_level_per_eV_per_atom": 0.48, "mean_states_per_eV_per_atom_in_ranges_from_the_fermi_level": {"−1.5 to 0 eV": 0.59, "−0.3 to 0 eV": 0.48, "0 to 0.3 eV": 0.43, "0 to 1.5 eV": 0.24}, "shares_at_the_fermi_level_percent": {"Bi 6p": 34, "As 4p": 33, "Sn 5p": 16, "Sn 5s": 9, "Bi 6s": 3, "As 4s": 2, "the rest": 2}, "states_at_the_fermi_level_per_eV_per_atom_of_its_element": {"Sn 5s": 0.13, "Sn 5p": 0.22, "Bi 6s": 0.037, "Bi 6p": 0.49, "As 4s": 0.035, "As 4p": 0.48}}, "structure": {"cell": {"a": 7.031, "b": 4.023, "c": 12.209, "beta": 85.85}, "sites": [["Sn", "4i", 0.1817, 0, 0.4014], ["Bi", "4i", 0.1522, 0, 0.0813], ["As", "4i", 0.5271, 0, 0.2905]], "relaxed_in": "r²SCAN+rVV10", "starting_structure": "a calculated one from the Alexandria database"}, "ground_state": {"method": "r²SCAN+rVV10", "program": "our DFT code", "energy_above_hull_meV_per_atom": 95, "magnetic_order": "none"}, "notes_on_the_results": {"notes": ["Part of Sn 5p lies far down, among the s bands, which pull its lower mark down to −10.3 eV, and can pull its centre too, which comes out at −3.52 eV, so neither is given as a value.", "Within 1.5 eV of the Fermi level the density of states, per eV and atom and averaged over about 0.1 eV, is highest (0.75) at the lower end of that range. Within 1.5 eV of the Fermi level it is lowest (0.10) at +1.15 eV."]}, "run_times": {"this_property": ["Our DFT code, r²SCAN+rVV10 single point with density of states (6 atoms, 300 k-points, 2,166-point k-mesh for the density of states): 40 s on 16 vCPUs (Intel Xeon)."]}}